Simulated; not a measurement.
{"formula": "In2Cr3F8", "space_group": "P-1", "property": "electric field gradients and quadrupole couplings", "method": {"name": "r²SCAN+U+rVV10 (U = 1 eV on Cr)", "program": "dft", "known_error": "In our tests on 74 crystals, none a known magnet or with a U, 83 quadrupole couplings lay typically 10% from the measured ones, but small ones can be far off, and in four salts with nearly degenerate d orbitals Fe's Mössbauer splittings were mostly 1.6 to 3 times too large."}, "notes": ["The gradients are for atoms at rest. Vzz is the tensor's principal value of largest size. A coupling is the size of eQVzz/h, for the isotope's tabulated quadrupole moment Q (Stone, IAEA, INDC(NDS)-0833, 2021). A site's number counts its element's sites in the structure's order.", "Spin–orbit coupling is left out, which can move the gradients at and beside In. In our tests it moved some heavy elements' by next to nothing, and Bi's in Bi₂Se₃ by over half.", "The gradients are those of the magnetic state, whose order, uneven filling of the orbitals or slight distortion can give a site a gradient or an asymmetry that the structure's symmetry forbids. Where it makes a site's atoms differ, the largest is given. An NQR line leaves out the hyperfine field of that order, which would split it.", "The remaining notes are on the crystal's structure and ground state.", "In our tests on five chlorides and bromides, the gap in r²SCAN with a U was up to 1.5 eV too narrow. We have tested no fluoride, whose gap may be several eV too narrow.", "r²SCAN+U+rVV10 can choose the wrong magnetic order, or give one to a crystal that really has none."], "caution": "Some of these results are doubtful; see the notes after them.", "structure": {"cell": {"a": 5.44, "b": 5.856, "c": 7.681, "alpha": 66.29, "beta": 84.86, "gamma": 77.6}, "sites": [["In", "2i", 0.0996, 0.678, 0.5995], ["Cr", "1a", 0, 0, 0], ["Cr", "2i", 0.4672, 0.2513, 0.0614], ["F", "2i", 0.203, 0.8902, 0.8048], ["F", "2i", 0.1727, 0.3642, 0.9003], ["F", "2i", 0.3339, 0.8628, 0.1306], ["F", "2i", 0.2896, 0.3027, 0.2722]], "relaxed_in": "r²SCAN+U+rVV10 (U = 1 eV on Cr)", "starting_structure": "a calculated one from the Alexandria database"}, "values": {"sites": {"In": {"Vzz_1e21_V_per_m2": -10.0, "asymmetry": 0.17, "Vzz_axis": "at 39° to its shortest bond (to F)", "isotope": "115In", "quadrupole_coupling_size_MHz": 187, "highest_NQR_line_MHz": 31.1}, "Cr1": {"Vzz_1e21_V_per_m2": -7.21, "asymmetry": 0.58, "isotope": "53Cr", "quadrupole_coupling_size_MHz": 26.2, "highest_NQR_line_MHz": 13.8}, "Cr2": {"Vzz_1e21_V_per_m2": -0.63, "asymmetry": 0.98, "isotope": "53Cr", "quadrupole_coupling_size_MHz": 2.28, "highest_NQR_line_MHz": 1.31}, "F1": {"Vzz_1e21_V_per_m2": -6.11, "asymmetry": 0.35}, "F2": {"Vzz_1e21_V_per_m2": -6.69, "asymmetry": 0.88}, "F3": {"Vzz_1e21_V_per_m2": -4.42, "asymmetry": 0.71}, "F4": {"Vzz_1e21_V_per_m2": 8.54, "asymmetry": 0.23}}}, "ground_state": {"method": "r²SCAN+U+rVV10", "program": "dft", "energy_above_hull_meV_per_atom": 148, "magnetic_order": "antiferromagnetic"}, "notes_on_the_results": {"notes": ["By Löwdin's projections, In's p orbital along the axis of Vzz holds 0.32 electrons, and the two across it 0.26 each on average. These counts move charge from anions to cations, so they compare only between sites with like neighbours, and to about 0.03 electron. In our tests an imbalance of under 0.2 electron followed the gradient poorly.", "Where the asymmetry is near 1, Vzz's sign and axis say little.", "The remaining notes are on the crystal's structure and ground state.", "The crystal's relaxation moved far from the starting structure.", "The lowest calculated mixture of competing phases rests on the fitted energy of Cr, with which that metal's compounds are usually off by 0.1 eV for each of its atoms, and seldom by over 0.3. Alloys and other metal-rich compounds of Cr are left out in r²SCAN+U+rVV10, and one of them might lower the mixture.", "The electrons with a U may settle in several states, and this is the lowest that a search found in this cell."]}, "run_times": {"this_property": ["r²SCAN+U+rVV10 single point with electric field gradients (26 atoms, 96 k-points, spin-polarised): 78 s on 16 vCPUs (AMD EPYC).", "r²SCAN+U+rVV10 single point (26 atoms, 96 k-points, spin-polarised): 82 s on 16 vCPUs (AMD EPYC).", "Together these used 43 vCPU-minutes."]}}